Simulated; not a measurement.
{"formula": "YCoAl2", "space_group": "Cmcm", "property": "electron–phonon coupling and superconductivity", "method": {"name": "Harmonic phonons and their coupling to the electrons by linear response in r²SCAN, without spin–orbit coupling, and then the isotropic Eliashberg equations, with an assumed μ* of 0.13, the conventional value (arXiv:cond-mat/9604124), which we take at the phonons' root mean square energy", "program": "dft", "known_error": "In our tests on 39 superconductors it gave 0.3 to 5.5 times the measured transition temperature, and typically 1.3 times, on 20 its λ was typically 1.5 times the value inferred from experiment, and a few metals that hardly superconduct, or don't, got transitions of up to 12 K."}, "notes": ["The mesh of phonons stands for a supercell 12 Å wide. The electrons' smearing of 0.4 eV, with which the phonons were calculated, can hide a weak charge-density wave. For the sums over the Fermi surface, the phonons and their coupling were interpolated onto a much denser mesh.", "Spin fluctuations are left out, and if they are strong here they would lower the transition, or remove it.", "Our own script gets the gap at 0 K, which is Δ and not 2Δ, from the isotropic transition by Mitrović's fit, the coherence length from that gap, and the penetration depth from λ and the plasma energy, as means over directions for a crystal without defects.", "The remaining notes are on the crystal's structure and ground state.", "r²SCAN puts the magnetic metals Cr, Fe and Co too low in energy beside many of their compounds, so one that has been made can seem unstable, most of all where that element is among its competing phases."], "caution": "Some of these results are doubtful; see the notes after them.", "values": {"electron_phonon_coupling_lambda": 0.44, "lambda_by_the_element_that_moves": {"Y": 0.16, "Co": 0.13, "Al": 0.16}, "three_lowest_branches_share_of_lambda_percent": 24, "most_strongly_coupled_share_of_the_zone_that_gives_half_of_lambda_percent": 43, "superconducting_temperature_K": 0.69, "superconducting_temperature_at_other_mu_star_K": {"0.10": 1.4, "0.16": 0.28}, "superconducting_temperature_anisotropic_K": 0.88, "superconducting_temperature_by_mcmillans_formula_K": 0.81, "superconducting_temperature_by_allen_and_dynes_formula_K": 0.82, "superconducting_gap_meV": 0.1, "london_penetration_depth_nm": 64, "coherence_length_nm": 480, "sommerfeld_coefficient_with_phonon_enhancement_mJ_per_K2_per_mol_of_formula_units": 10, "states_of_both_spins_at_fermi_level_per_eV_per_atom": 0.75, "plasma_energy_eV": 3.7, "root_mean_square_fermi_speed_1e6_m_per_s": 0.35, "coupling_weighted_logarithmic_mean_phonon_energy_meV": 19, "coupling_weighted_root_mean_square_phonon_energy_meV": 23, "lambda_times_mean_square_phonon_energy_meV2": 240, "phonon_energy_below_which_half_of_lambda_lies_meV": 19, "highest_phonon_energy_meV": 44}, "structure": {"cell": {"a": 4.004, "b": 10.134, "c": 6.959}, "sites": [["Y", "4c", 0, 0.0581, 0.25], ["Co", "4c", 0, 0.7843, 0.25], ["Al", "8f", 0, 0.3352, 0.0568]], "relaxed_in": "r²SCAN", "starting_structure": "a calculated one from the Materials Project"}, "ground_state": {"method": "r²SCAN", "program": "dft", "energy_above_hull_meV_per_atom": 15, "magnetic_order": "none"}, "notes_on_the_results": {"notes": ["The anisotropic transition temperature is from equations that let the gap vary over the Fermi surface, and follow the density of states away from the Fermi level. At a quarter of that temperature, the middle 90% of the states at the Fermi level have gaps of 0.097 to 0.165 meV, a spread of 54% of their mean. With a transition under 1 K, that spread is unsure, and isn't among the values.", "With an eighth of the points on the mesh for the Fermi surface, λ comes out within 1%, and the transition within 0.1 K. The full mesh's density of states is within 3% of the converged one. The phonons' own mesh wasn't refined. At q = (0, 0, 0.5), q = (0, 1, 0.5) and q = (0.5, 0.5, 0) in the reciprocal axes of the cell that is given, where a distortion would double the primitive cell, the phonons are merely interpolated, so an instability there could be missed."]}, "run_times": {"this_property": ["r²SCAN single point (8 atoms, 72 k-points): 5 s on 4 vCPUs (Intel Xeon Platinum 8488C).", "r²SCAN single point (8 atoms, 600 k-points): 5 s on 16 vCPUs (AMD EPYC).", "r²SCAN relaxation (8 atoms, 300 k-points, 4 steps): 33 s on 4 vCPUs (AMD EPYC 7R43).", "r²SCAN DFPT electron–phonon coupling with its ground state, Boltzmann resistivity and Eliashberg equations (8 atoms, 324 k-points, 12-point q-mesh, 6,144-point fine k- and q-mesh): 51 min on 60 vCPUs (Intel Xeon).", "Together these used 51 vCPU-hours."]}}